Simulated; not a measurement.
{"material": "amorphous Si₉₄Y₆ oxynitride with 78% N", "family": "silicate glasses and oxynitrides", "design": {"base": "Si", "second": "Y", "second_percent": 6, "third": null, "third_percent": 0, "fourth": null, "fourth_percent": 0, "nitrogen": 78}, "nominal_atomic_percent": {"N": 45.73, "O": 12.9, "Si": 38.89, "Y": 2.48}, "method": "One cell of this glass, which learned potentials quenched from the melt and DFT then relaxed. One cell's values scatter about the glass's. Springs kept the hot anions from pairing. So fast a quench leaves more disorder than a real glass has, and the composition may really crystallise or unmix. VASP then calculated the cells in r²SCAN+rVV10 at one k-point, without spin. A cell counts as relaxed if no force is over 0.15 eV/Å. A learned potential proposes how the ions follow a strain or a field, and directions in which it slides are pinned. That can leave one cell's modulus a fifth too high. The moduli are Voigt's averages, an upper bound. Neighbours are counted within 1.32 times the cation's usual distance to its three nearest anions, and their means are over the cations. The mean bond length averages each kind of bond's median. The formation energy is from the elements' crystals and molecules, whose runs had their own cutoff and k-meshes, with no correction. The electrons' responses are plain r²SCAN's. The spectrum is of independent electrons on a finer mesh, with the empty bands raised by HSE06's shift. Tauc's line is fitted where α is 30,000 to 200,000 per cm, and no gap is given where it ends well below the cells' lowest transitions. The index is at 633 nm, from ε∞ in a finite field, with that spectrum's dispersion.", "check_against_measurements": {"summary": "Against measurements on dense films and bulk glasses of oxides and oxynitrides, this method's mean error, and its root-mean-square error in a change, were: density 1% low and 5% (45 cases); Young's modulus 18% low and 21% (29 cases); index 1% high and 3% (34 cases); dielectric constant κ 3% low and 37% (76 cases); Tauc gap 13% low and 23% (31 cases, and 1 with no value). Over amorphous materials of all sorts, they were 1% high and 2% for 50 bond lengths, and 1% high and 13% for 53 coordination numbers. No formation energy or thermal conductivity was compared.", "properties": {"density": {"bar": "met", "least_change_taken_as_resolved": "12%"}, "Young's modulus": {"bar": "missed, with an error in a change of 21% (23% among films), against a bar of 11% and 64% for predicting no change", "least_change_taken_as_resolved": "26%"}, "refractive index": {"bar": "missed, with an error in a change of 4.1% among films, against a bar of 3.5% and 19% for predicting no change", "least_change_taken_as_resolved": "7%"}, "dielectric constant κ": {"bar": "missed, with an error in a change of 37% (45% among films), against a bar of 15% and 90% for predicting no change", "least_change_taken_as_resolved": "45%"}, "Tauc gap": {"bar": "missed, with an error in a change of 23%, against a bar of 9% and 39% for predicting no change", "least_change_taken_as_resolved": "26%"}, "mean bond length": {"bar": "missed, with an error in a change of 2.7% among films, against a bar of 2% and 22% for predicting no change", "least_change_taken_as_resolved": "4%"}, "mean coordination number": {"bar": "missed, with an error in a change of 13% (15% among films), against a bar of 10% and 69% for predicting no change", "least_change_taken_as_resolved": "17%"}}}, "atoms_in_the_cell": {"N": 45, "O": 13, "Si": 38, "Y": 3}, "density_g_per_cm3": 3.245, "youngs_modulus_gpa": 224.937, "mean_coordination": 4.244, "mean_bond_length_angstrom": 1.818, "formation_energy_ev_per_atom": -1.509, "static_dielectric_constant": 8.994, "refractive_index": 1.994, "tauc_gap_ev": 4.611, "bulk_modulus_gpa": 149.824, "shear_modulus_gpa": 89.991, "electronic_dielectric_constant": 3.868, "hse06_gap_between_levels_at_gamma_ev": 4.36, "failures": [], "structure_from_the_learned_potential": {"cubic_cell_side_angstrom": 10.362, "positions_angstrom": {"N": [[2.867, 1.832, 9.183], [4.371, 5.547, 6.921], [10.343, 9.283, 7.52], [9.601, 7.431, 5.642], [0.79, 4.287, 9.061], [8.754, 3.826, 5.476], [7.807, 5.998, 1.634], [8.331, 7.799, 8.449], [2.072, 5.137, 2.85], [6.236, 9.211, 0.266], [5.869, 6.096, 9.973], [1.583, 5.111, 5.712], [8.372, 1.233, 6.16], [7.059, 6.236, 6.437], [0.922, 0.151, 0.273], [4.307, 8.88, 3.136], [1.248, 7.267, 9.369], [0.367, 5.996, 1.023], [1.908, 8.105, 1.949], [2.97, 4.976, 10.324], [7.116, 4.669, 3.798], [6.393, 3.552, 6.329], [1.596, 2.779, 1.331], [7.873, 2.065, 3.213], [3.569, 2.86, 6.511], [8.668, 3.124, 8.143], [9.835, 4.22, 2.887], [9.702, 5.635, 7.287], [5.437, 8.044, 8.201], [3.745, 6.416, 4.447], [5.017, 8.189, 5.857], [8.405, 0.245, 9.015], [10.072, 7.239, 3.034], [1.862, 0.965, 6.382], [4.142, 7.552, 0.49], [2.273, 9.728, 8.436], [4.971, 5.402, 2.136], [3.406, 0.877, 4.289], [6.205, 1.298, 0.007], [3.571, 10.119, 0.713], [4.778, 0.446, 7.394], [4.162, 3.587, 3.884], [1.491, 2.522, 4.292], [1.928, 7.364, 6.657], [8.609, 9.728, 4.055]], "O": [[9.495, 2.176, 0.202], [8.337, 10.282, 1.375], [5.193, 3.437, 8.606], [4.328, 2.927, 0.673], [0.278, 1.549, 8.215], [6.298, 7.242, 3.674], [6.741, 3.772, 0.421], [5.364, 0.754, 2.346], [8.577, 5.303, 9.649], [7.274, 9.409, 6.66], [0.863, 9.607, 4.414], [6.054, 0.179, 4.698], [10.252, 1.111, 2.547]], "Si": [[7.428, 0.056, 0.008], [0.421, 1.53, 1.049], [4.364, 5.862, 0.532], [1.468, 8.23, 8.046], [2.952, 6.107, 5.995], [9.453, 5.779, 2.148], [5.55, 7.825, 9.866], [2.43, 0.259, 9.895], [3.248, 2.561, 4.792], [9.244, 1.762, 9.014], [1.352, 5.657, 9.921], [0.996, 0.224, 7.608], [5.506, 6.871, 6.936], [1.719, 0.624, 4.683], [1.295, 6.648, 2.392], [1.166, 3.631, 2.84], [5.426, 9.359, 7.075], [3.705, 5.108, 3.359], [4.822, 7.711, 4.262], [7.925, 2.734, 6.608], [0.516, 6.354, 6.237], [7.254, 4.798, 5.528], [9.866, 8.503, 4.313], [7.593, 0.058, 5.316], [7.257, 5.335, 0.14], [5.184, 0.154, 0.79], [2.732, 3.207, 0.03], [8.709, 0.64, 2.836], [3.427, 8.615, 1.61], [8.554, 6.899, 7.042], [4.873, 3.878, 7.051], [3.414, 1.368, 7.46], [4.754, 0.047, 3.718], [6.537, 5.934, 2.791], [5.624, 2.83, 10.004], [8.658, 9.312, 7.899], [9.563, 4.583, 8.611], [8.541, 3.516, 3.771]], "Y": [[5.848, 2.963, 2.565], [0.052, 8.414, 0.53], [0.702, 3.255, 6.476]]}}, "structure_relaxed_by_dft": {"cubic_cell_side_angstrom": 10.359, "positions_angstrom": {"N": [[2.861, 1.829, 9.177], [4.37, 5.54, 6.916], [10.336, 9.268, 7.531], [9.606, 7.426, 5.642], [0.794, 4.276, 9.053], [8.75, 3.821, 5.476], [7.801, 6.004, 1.626], [8.322, 7.796, 8.45], [2.074, 5.132, 2.846], [6.241, 9.206, 0.273], [5.868, 6.097, 9.964], [1.59, 5.11, 5.707], [8.388, 1.222, 6.161], [7.054, 6.231, 6.441], [0.925, 0.143, 0.284], [4.313, 8.885, 3.131], [1.248, 7.258, 9.364], [0.364, 5.996, 1.016], [1.908, 8.1, 1.955], [2.969, 4.972, 10.318], [7.122, 4.675, 3.792], [6.384, 3.541, 6.322], [1.6, 2.772, 1.331], [7.86, 2.067, 3.214], [3.553, 2.863, 6.511], [8.666, 3.116, 8.141], [9.83, 4.215, 2.878], [9.706, 5.631, 7.286], [5.424, 8.051, 8.206], [3.75, 6.417, 4.441], [5.013, 8.184, 5.862], [8.399, 0.247, 9.013], [10.063, 7.24, 3.029], [1.848, 0.968, 6.388], [4.143, 7.547, 0.499], [2.274, 9.726, 8.435], [4.973, 5.396, 2.131], [3.406, 0.876, 4.3], [6.203, 1.297, 0.011], [3.574, 10.118, 0.713], [4.791, 0.465, 7.379], [4.178, 3.594, 3.886], [1.499, 2.524, 4.286], [1.932, 7.368, 6.647], [8.599, 9.724, 4.053]], "O": [[9.495, 2.171, 0.211], [8.347, 10.276, 1.377], [5.185, 3.431, 8.603], [4.332, 2.927, 0.672], [0.277, 1.541, 8.225], [6.298, 7.246, 3.671], [6.742, 3.777, 0.417], [5.357, 0.77, 2.353], [8.58, 5.301, 9.643], [7.261, 9.417, 6.666], [0.859, 9.617, 4.411], [6.053, 0.183, 4.699], [10.247, 1.125, 2.562]], "Si": [[7.429, 0.053, 0.012], [0.425, 1.524, 1.058], [4.362, 5.86, 0.528], [1.475, 8.225, 8.04], [2.958, 6.112, 5.987], [9.445, 5.778, 2.147], [5.544, 7.827, 9.869], [2.431, 0.257, 9.894], [3.258, 2.57, 4.784], [9.238, 1.76, 9.019], [1.355, 5.648, 9.911], [0.986, 0.216, 7.611], [5.503, 6.867, 6.946], [1.722, 0.635, 4.683], [1.296, 6.642, 2.39], [1.166, 3.626, 2.838], [5.42, 9.359, 7.073], [3.704, 5.111, 3.355], [4.823, 7.717, 4.26], [7.926, 2.725, 6.6], [0.521, 6.349, 6.233], [7.248, 4.793, 5.526], [9.862, 8.504, 4.311], [7.589, 0.059, 5.312], [7.257, 5.338, 0.134], [5.185, 0.156, 0.8], [2.729, 3.205, 0.026], [8.702, 0.645, 2.841], [3.424, 8.615, 1.614], [8.551, 6.89, 7.044], [4.867, 3.871, 7.046], [3.411, 1.368, 7.46], [4.752, 0.051, 3.721], [6.536, 5.937, 2.786], [5.627, 2.826, 9.995], [8.643, 9.31, 7.893], [9.56, 4.573, 8.606], [8.54, 3.516, 3.77]], "Y": [[5.842, 2.972, 2.539], [0.037, 8.406, 0.521], [0.729, 3.251, 6.501]]}}, "run_times": ["melt and quench on the learned potential PET-MAD-S 1.6 (with VASP's single points, to correct its pressure), 6 runs (97 to 104 atoms): 3,525 to 8,455 s each on 4 vCPUs (AMD EPYC, Intel Xeon).", "r²SCAN+rVV10 relaxation in VASP, 6 runs (97 to 104 atoms): 197 to 677 s each on 16 vCPUs (AMD EPYC, Intel Xeon).", "r²SCAN response to a field in VASP, 4 runs (97 to 104 atoms): 848 to 1,263 s each on 16 vCPUs (AMD EPYC, Intel Xeon).", "r²SCAN+rVV10 force constants in VASP, 4 runs (97 to 104 atoms): 382 to 638 s each on 16 vCPUs (AMD EPYC, Intel Xeon).", "r²SCAN+rVV10 elastic constants in VASP, 6 runs (97 to 104 atoms): 753 to 844 s each on 16 vCPUs (AMD EPYC, Intel Xeon).", "HSE06 levels in VASP, 4 runs (97 to 104 atoms): 125 to 232 s each on 16 vCPUs (AMD EPYC, Intel Xeon).", "r²SCAN optical spectrum in VASP, 4 runs (97 to 104 atoms): 355 to 793 s each on 16 vCPUs (AMD EPYC, Intel Xeon)."]}